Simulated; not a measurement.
{"formula": "ScMn6Sn2Ge4", "space_group": "P6/mmm", "property": "electric field gradients and quadrupole couplings", "method": {"name": "r²SCAN", "program": "dft", "known_error": "In our tests on 74 crystals, none a known magnet or with a U, 83 quadrupole couplings lay typically 10% from the measured ones, but small ones can be far off, and in four salts with nearly degenerate d orbitals Fe's Mössbauer splittings were mostly 1.6 to 3 times too large."}, "notes": ["The gradients are for atoms at rest. Vzz is the tensor's principal value of largest size. A coupling is the size of eQVzz/h, for the isotope's tabulated quadrupole moment Q (Stone, IAEA, INDC(NDS)-0833, 2021). A site's number counts its element's sites in the structure's order.", "Spin–orbit coupling is left out, which can move the gradients at and beside Sn. In our tests it moved some heavy elements' by next to nothing, and Bi's in Bi₂Se₃ by over half.", "The gradients are those of the magnetic state, whose order, uneven filling of the orbitals or slight distortion can give a site a gradient or an asymmetry that the structure's symmetry forbids. Where it makes a site's atoms differ, the largest is given. An NQR line leaves out the hyperfine field of that order, which would split it.", "The remaining notes are on the crystal's structure and ground state.", "r²SCAN puts grey tin, the reference for Sn, about 0.1 eV per atom too far below white tin, the metal (against the real difference in Mehl et al., arXiv:2010.07168). So a metal's formation energy can be about 0.1 eV too high for each Sn atom, as our fit to measured intermetallics also finds, with a wide scatter. That changes its energy above the hull only where elemental Sn is a competing phase.", "r²SCAN can give a metal moments that are too large, or that the real one lacks, and can choose the wrong order."], "caution": "Some of these results are doubtful; see the notes after them.", "structure": {"cell": {"a": 5.185, "c": 8.585}, "sites": [["Sc", "1a", 0, 0, 0], ["Mn", "6i", 0.5, 0, 0.2353], ["Sn", "2d", "1/3", "2/3", 0.5], ["Ge", "2c", "1/3", "2/3", 0], ["Ge", "2e", 0, 0, 0.3204]], "relaxed_in": "r²SCAN", "starting_structure": "a calculated one from the Open Quantum Materials Database"}, "values": {"sites": {"Sc": {"Vzz_1e21_V_per_m2": -0.98, "asymmetry": 0.0, "Vzz_axis": "along c (towards a neighbouring Ge)", "isotope": "45Sc", "quadrupole_coupling_size_MHz": 5.24, "highest_NQR_line_MHz": 1.12}, "Mn": {"Vzz_1e21_V_per_m2": -5.42, "asymmetry": 0.53, "isotope": "55Mn", "quadrupole_coupling_size_MHz": 43.2, "highest_NQR_line_MHz": 12.4}, "Sn": {"Vzz_1e21_V_per_m2": -23.4, "asymmetry": 0.0}, "Ge1": {"Vzz_1e21_V_per_m2": -11.0, "asymmetry": 0.0, "isotope": "73Ge", "quadrupole_coupling_size_MHz": 52.0, "highest_NQR_line_MHz": 8.67}, "Ge2": {"Vzz_1e21_V_per_m2": 2.29, "asymmetry": 0.0, "isotope": "73Ge", "quadrupole_coupling_size_MHz": 10.8, "highest_NQR_line_MHz": 1.81}}}, "ground_state": {"method": "r²SCAN", "program": "dft", "energy_above_hull_meV_per_atom": 63, "magnetic_order": "antiferromagnetic"}, "notes_on_the_results": {"notes": ["At Mn, Sn, Ge1 and Ge2, a coarser mesh of k-points may change the gradient by up to a quarter, or by 0.04 × 10²¹ V/m² where it is small."]}, "run_times": {"this_property": ["r²SCAN single point with electric field gradients, 2 runs (26 atoms, spin-polarised): 50 s (300 k-points) and 53 s (192 k-points) on 16 vCPUs (Intel Xeon)."]}}